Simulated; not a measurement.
{"formula": "Pt3Zn", "space_group": "Pm-3m", "property": "phonon-limited electrical resistivity", "method": {"name": "Harmonic phonons and their coupling to the electrons by linear response in r²SCAN, without spin–orbit coupling, and then the Boltzmann equation, whose result our own script scales to the converged plasma energy", "program": "dft", "known_error": "In our tests it gave 0.35 to 1.6 times the measured resistivities of 37 compounds, and typically 0.85 times."}, "notes": ["The mesh of phonons stands for a supercell 12 Å wide. The electrons' smearing of 0.4 eV, with which the phonons were calculated, can hide a weak charge-density wave. For the sums over the Fermi surface, the phonons and their coupling were interpolated onto a much denser mesh.", "The wire is a square one along an edge of the cubic cell, whose walls scatter every electron diffusely. Wires in other directions may differ: in our two tests on cubic metals, they gave up to 7% more in NiAl, and about twice as much in ReO₃.", "Spin–orbit coupling is left out, which may matter with Pt.", "In our tests on 20 superconductors, λ in r²SCAN was typically 1.5 times the value inferred from experiment."], "caution": "Some of these results are doubtful; see the notes after them.", "structure": {"cell": {"a": 3.895}, "sites": [["Pt", "3c", 0, 0.5, 0.5], ["Zn", "1a", 0, 0, 0]], "relaxed_in": "r²SCAN", "starting_structure": "a measured one from the Crystallography Open Database"}, "values": {"resistivity_300K_microohm_cm": 15, "resistivity_rise_300K_percent_per_K": 0.35, "resistivity_77K_microohm_cm": 2.9, "resistivity_of_8nm_wire_along_best_of_three_axes_300K_microohm_cm": 23, "current_weighted_mean_free_path_300K_nm": 5.6, "drude_lifetime_300K_fs": 7.7, "electronic_thermal_conductivity_by_wiedemann_franz_300K_W_per_m_K": 50, "plasma_energy_eV": 6.6, "root_mean_square_fermi_speed_1e6_m_per_s": 0.51, "states_of_both_spins_at_fermi_level_per_eV_per_atom": 0.94, "electron_phonon_coupling_lambda": 0.55, "transport_electron_phonon_coupling": 0.58, "phonon_energy_below_which_half_of_the_transport_coupling_lies_meV": 11, "phonon_energy_below_which_half_of_the_resistivity_at_77K_lies_meV": 11}, "ground_state": {"method": "r²SCAN", "program": "dft", "energy_above_hull_meV_per_atom": 0, "magnetic_order": "none"}, "notes_on_the_results": {"notes": ["A separate calculation in PBEsol, with spin–orbit coupling, gave 25 μΩ cm at 300 K, so either value may be well off.", "In μΩ cm, the resistivity is 1207 times the transport coupling, λ_tr, over the square of the plasma energy in eV, times 0.98 for how fully 300 K excites the phonons, and times 0.93 for the rest: the current favours the states that scatter least, and the bands change within kT of the Fermi level. The rise with temperature and the value at 77 K are by Ziman's formula, which at 77 K lay 10 to 80% above the full Boltzmann equation in our tests.", "The mean free path isn't scaled to the converged plasma energy, and its convergence with the mesh for the Fermi surface wasn't checked. With an eighth of the points on the mesh for the Fermi surface, the resistivity comes out 3% lower, and the wire's differs by under 1%. The full mesh's density of states is within 3% of the converged one. The phonons' own mesh wasn't refined. The phonons were calculated directly at none of the wavevectors that would double the primitive cell, so an instability there could be missed."]}, "run_times": {"this_property": ["r²SCAN single point (4 atoms, 128 k-points): 6 s on 4 vCPUs (AMD EPYC).", "r²SCAN relaxation, 2 runs (4 atoms, 4 steps): 9 s (686 k-points) and 10 s (3,456 k-points) on 4 vCPUs (AMD EPYC).", "r²SCAN DFPT electron–phonon coupling with its ground state, Boltzmann resistivity and Eliashberg equations (4 atoms, 9×9×9 k-mesh, 3×3×3 q-mesh, 26×26×26 fine k- and q-mesh): 14 min on 16 vCPUs (AMD EPYC).", "Together these used 3.7 vCPU-hours."]}}